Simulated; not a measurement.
{"formula": "MgC2O4·2H2O", "space_group": "Fddd", "property": "phonon spectrum", "method": {"name": "harmonic phonons by finite displacements in r²SCAN+rVV10", "program": "Our DFT code for the forces and phonopy 4.13 for the interpolation, with our own scripts for the force constants and sums", "known_error": "In our tests of r²SCAN, 11 of 136 crystals with a measured structure had an imaginary mode, and in 7 crystals whose lowest mode was at 20i to 73i cm⁻¹, VASP's lay within 9 cm⁻¹ of it."}, "notes": ["The force constants are from frozen waves at 5 distinct wavevectors, on a superlattice that is at least 10 Å across.", "The LO–TO splitting is from Born charges and ε∞ found by perturbation theory in our DFT code with r²SCAN.", "The optical frequencies at Γ are without the shift of the longitudinal modes.", "The zone's boundary is listed only where a wave doubles the cell.", "The dispersion's lines are in the reciprocal axes of the conventional cell, and run from Γ up to the wave that doubles the primitive cell. A point with * is interpolated, which is least sure for the lowest branches, and can make a real mode imaginary. At ζ = 0 the longitudinal modes have their shift for that direction. A mode with * that lies below the lowest calculated one may be the interpolation's own error.", "A negative frequency is an imaginary one.", "Wavevectors q are in the reciprocal axes of the conventional cell. After ≡ comes the shortest equivalent one.", "The remaining notes are on the crystal's structure and ground state.", "The gap in r²SCAN+rVV10 is typically 20 to 30% too narrow, by our tests."], "caution": "Some of these results are doubtful; see the notes after them.", "structure": {"origin_choice": 2, "cell": {"a": 5.388, "b": 12.239, "c": 15.294}, "sites": [["Mg", "8a", 0.125, 0.125, 0.125], ["H", "32h", 0.1054, 0.3366, 0.0728], ["C", "16g", 0.125, 0.125, 0.574], ["O", "16f", 0.125, 0.2915, 0.125], ["O", "32h", 0.0828, 0.3723, 0.7872]], "relaxed_in": "r²SCAN+rVV10", "starting_structure": "a measured one from the Crystallography Open Database"}, "values": {"has_imaginary_modes": true, "most_imaginary_frequency_cm-1": -70, "most_imaginary_at": "q = (0, 1, 0)", "highest_frequency_cm-1": 3607, "optical_frequencies_at_gamma_cm-1": [-67, 70, 76, 76, 108, 109, 118, 123, 147, 199, 203, 210, 215, 217, 223, 229, 241, 265, 282, 289, 299, 319, 320, 344, 357, 390, 392, 434, 447, 455, 459, 486, 507, 507, 513, 533, 535, 604, 604, 673, 678, 685, 685, 712, 713, 741, 754, 758, 764, 837, 848, 853, 856, 930, 930, 1348, 1363, 1460, 1460, 1578, 1592, 1620, 1633, 1648, 1650, 1676, 1676, 3441, 3444, 3456, 3483, 3483, 3496, 3504, 3508], "highest_longitudinal_frequency_at_gamma_cm-1": 3607, "frequencies_at_zone_boundary_cm-1": {"q = (0, 1, 0)": [-70, -70, 47, 47, 73, 73, 82, 82, 128, 128, 141, 141, 199, 199, 219, 219, 225, 225, 226, 226, 284, 284, 287, 287, 319, 319, 343, 343, 391, 391, 441, 441, 471, 471, 505, 505, 510, 510, 542, 542, 603, 603, 680, 680, 682, 682, 712, 712, 754, 754, 759, 759, 842, 842, 855, 855, 930, 930, 1355, 1355, 1460, 1460, 1588, 1588, 1626, 1626, 1649, 1649, 1677, 1677, 3448, 3448, 3483, 3483, 3484, 3484, 3501, 3501], "q = (1, 0, 0) ≡ (0, 1, 1)": [-54, -54, 41, 41, 53, 53, 128, 128, 149, 149, 151, 151, 203, 203, 207, 207, 223, 223, 240, 240, 263, 263, 282, 282, 323, 323, 335, 335, 393, 393, 464, 464, 471, 471, 490, 490, 501, 501, 532, 532, 602, 602, 678, 678, 700, 700, 720, 720, 736, 736, 763, 763, 854, 854, 860, 860, 925, 925, 1362, 1362, 1460, 1460, 1586, 1586, 1622, 1622, 1653, 1653, 1675, 1675, 3445, 3445, 3460, 3460, 3483, 3483, 3551, 3551], "q = (0, 0, 1)": [-37, -37, 62, 62, 75, 75, 101, 101, 138, 138, 141, 141, 196, 196, 209, 209, 232, 232, 236, 236, 266, 266, 282, 282, 323, 323, 364, 364, 383, 383, 450, 450, 471, 471, 484, 484, 502, 502, 534, 534, 602, 602, 678, 678, 700, 700, 720, 720, 731, 731, 775, 775, 854, 854, 866, 866, 925, 925, 1373, 1373, 1460, 1460, 1584, 1584, 1626, 1626, 1652, 1652, 1674, 1674, 3442, 3442, 3463, 3463, 3484, 3484, 3577, 3577], "q = (1/2, 1/2, 1/2)": [29, 38, 69, 86, 106, 107, 114, 127, 156, 156, 160, 166, 172, 176, 182, 203, 217, 224, 243, 256, 258, 258, 272, 281, 338, 350, 386, 386, 399, 406, 438, 440, 468, 472, 488, 489, 533, 536, 605, 605, 615, 619, 629, 636, 698, 702, 716, 720, 729, 739, 748, 748, 837, 843, 853, 856, 925, 928, 1346, 1351, 1459, 1459, 1603, 1606, 1606, 1611, 1670, 1683, 1694, 1726, 3447, 3452, 3454, 3458, 3490, 3494, 3506, 3511]}, "dispersion_cm-1": {"(ζ, 0, 0)": {"ζ = 0": [-67, 0, 0, 0, 70, 76, 108, 109, 115, 118, 123, 147, 199, 203, 210, 215, 217, 223, 229, 241, 265, 282, 289, 299, 319, 320, 344, 357, 392, 415, 435, 447, 455, 459, 486, 507, 507, 533, 535, 604, 604, 611, 673, 678, 685, 685, 713, 729, 741, 755, 758, 764, 837, 848, 853, 856, 930, 930, 1348, 1363, 1460, 1460, 1578, 1592, 1620, 1633, 1650, 1675, 1676, 1753, 3441, 3444, 3456, 3483, 3491, 3496, 3504, 3508], "ζ = 1/2*": [27, 27, 61, 90, 106, 106, 113, 147, 148, 148, 167, 167, 171, 177, 194, 195, 216, 218, 247, 250, 256, 265, 279, 279, 331, 351, 384, 386, 398, 406, 446, 450, 461, 462, 487, 496, 533, 536, 602, 604, 619, 621, 621, 643, 692, 709, 711, 723, 732, 736, 744, 753, 834, 845, 853, 856, 925, 929, 1345, 1351, 1459, 1459, 1602, 1605, 1606, 1612, 1675, 1680, 1686, 1735, 3447, 3448, 3449, 3462, 3489, 3494, 3508, 3515], "ζ = 1": [-54, -54, 41, 41, 53, 53, 128, 128, 149, 149, 151, 151, 203, 203, 207, 207, 223, 223, 240, 240, 263, 263, 282, 282, 323, 323, 335, 335, 393, 393, 464, 464, 471, 471, 490, 490, 501, 501, 532, 532, 602, 602, 678, 678, 700, 700, 720, 720, 736, 736, 763, 763, 854, 854, 860, 860, 925, 925, 1362, 1362, 1460, 1460, 1586, 1586, 1622, 1622, 1653, 1653, 1675, 1675, 3445, 3445, 3460, 3460, 3483, 3483, 3551, 3551]}, "(0, ζ, 0)": {"ζ = 0": [-67, 0, 0, 0, 70, 76, 76, 108, 109, 118, 123, 147, 199, 203, 210, 217, 223, 229, 236, 241, 265, 282, 290, 299, 319, 320, 344, 357, 390, 392, 434, 447, 455, 480, 507, 507, 510, 513, 533, 535, 604, 604, 673, 678, 685, 685, 712, 713, 741, 755, 758, 764, 837, 848, 853, 856, 930, 930, 1348, 1363, 1460, 1460, 1584, 1592, 1620, 1633, 1648, 1650, 1675, 1679, 3444, 3456, 3465, 3483, 3483, 3496, 3504, 3508], "ζ = 1/2*": [-74, -26, 25, 38, 48, 65, 102, 102, 110, 118, 128, 153, 197, 206, 211, 217, 220, 226, 235, 236, 273, 283, 287, 297, 319, 319, 343, 350, 390, 392, 436, 445, 462, 478, 506, 507, 508, 513, 538, 538, 604, 604, 675, 680, 684, 684, 711, 714, 746, 756, 756, 762, 838, 846, 853, 855, 930, 930, 1350, 1361, 1460, 1460, 1586, 1591, 1621, 1631, 1648, 1650, 1676, 1678, 3445, 3451, 3473, 3483, 3483, 3497, 3498, 3506], "ζ = 2/3*": [-76, -49, 33, 49, 60, 61, 93, 97, 117, 123, 132, 151, 197, 204, 215, 217, 220, 224, 232, 233, 278, 283, 286, 294, 319, 319, 342, 347, 391, 391, 438, 444, 465, 476, 506, 506, 509, 512, 540, 540, 603, 604, 677, 680, 683, 684, 711, 714, 749, 755, 757, 761, 839, 845, 854, 855, 930, 930, 1351, 1359, 1460, 1460, 1586, 1590, 1622, 1629, 1649, 1650, 1677, 1678, 3446, 3449, 3476, 3483, 3483, 3493, 3499, 3504], "ζ = 1": [-70, -70, 47, 47, 73, 73, 82, 82, 128, 128, 141, 141, 199, 199, 219, 219, 225, 225, 226, 226, 284, 284, 287, 287, 319, 319, 343, 343, 391, 391, 441, 441, 471, 471, 505, 505, 510, 510, 542, 542, 603, 603, 680, 680, 682, 682, 712, 712, 754, 754, 759, 759, 842, 842, 855, 855, 930, 930, 1355, 1355, 1460, 1460, 1588, 1588, 1626, 1626, 1649, 1649, 1677, 1677, 3448, 3448, 3483, 3483, 3484, 3484, 3501, 3501]}, "(0, 0, ζ)": {"ζ = 0": [-67, 0, 0, 0, 70, 76, 76, 108, 109, 118, 123, 147, 199, 203, 210, 215, 217, 223, 229, 241, 265, 282, 289, 312, 320, 344, 352, 357, 390, 392, 434, 447, 455, 459, 486, 507, 507, 513, 533, 535, 604, 604, 673, 678, 685, 686, 712, 741, 755, 758, 763, 764, 848, 853, 856, 859, 930, 930, 1363, 1380, 1460, 1460, 1578, 1592, 1620, 1633, 1648, 1650, 1675, 1676, 3441, 3444, 3456, 3483, 3483, 3504, 3508, 3607], "ζ = 1/2*": [-59, -7, 30, 70, 72, 83, 85, 93, 111, 123, 142, 150, 194, 203, 204, 213, 224, 229, 231, 240, 257, 282, 285, 301, 320, 331, 360, 361, 386, 388, 442, 449, 459, 467, 483, 499, 503, 510, 534, 534, 603, 603, 674, 683, 686, 691, 719, 736, 739, 740, 768, 775, 853, 855, 856, 864, 927, 928, 1366, 1378, 1460, 1460, 1580, 1589, 1622, 1631, 1650, 1651, 1675, 1675, 3441, 3443, 3457, 3478, 3483, 3483, 3543, 3600], "ζ = 1": [-37, -37, 62, 62, 75, 75, 101, 101, 138, 138, 141, 141, 196, 196, 209, 209, 232, 232, 236, 236, 266, 266, 282, 282, 323, 323, 364, 364, 383, 383, 450, 450, 471, 471, 484, 484, 502, 502, 534, 534, 602, 602, 678, 678, 700, 700, 720, 720, 731, 731, 775, 775, 854, 854, 866, 866, 925, 925, 1373, 1373, 1460, 1460, 1584, 1584, 1626, 1626, 1652, 1652, 1674, 1674, 3442, 3442, 3463, 3463, 3484, 3484, 3577, 3577]}}, "density_of_states": {"bin_width_cm-1": 200, "percent_of_modes": [18, 19, 13, 16, 8, 0, 3, 4, 8, 0, 0, 0, 0, 0, 0, 0, 0, 10], "percent_imaginary": 1.1}, "mean_frequency_cm-1": null, "zero_point_energy_meV_per_atom": null, "vibrational_entropy_J_per_K_mol_atoms": null, "isochoric_heat_capacity_J_per_K_mol_atoms": null}, "ground_state": {"method": "r²SCAN+rVV10", "program": "our DFT code", "energy_above_hull_meV_per_atom": 40, "magnetic_order": "none"}, "notes_on_the_results": {"notes": ["There are imaginary modes at 4 of the 5 wavevectors that were calculated. The lowest calculated mode is 70i cm⁻¹ at the zone-boundary point q = (0, 1, 0). It has 90% of its kinetic energy on O, and moves the atoms mostly along a. O moves furthest. So the crystal would distort at 0 K, unless zero-point motion prevents it. Heat can make such a structure stable, which harmonic phonons can't show.", "The sums over the modes don't count as values, since they need every mode to be real. With every imaginary mode, which is 1.1% of all, taken as a real one of the same size, the sums over the zone give a mean frequency of 915 cm⁻¹, a zero-point energy of 170.3 meV per atom, and at 298 K an entropy of 13.8 and a heat capacity of 13.0 J/(K·mol of atoms). The lowest gap in the spectrum runs from 312 to 319 cm⁻¹."]}, "run_times": {"this_property": ["Our DFT code, r²SCAN+rVV10 single point (26 atoms, 48 k-points): 14 s on 4 vCPUs (AMD EPYC).", "Our DFT code, r²SCAN+rVV10 single point, 95 runs: from 6 s (26 atoms, 48 k-points) to 16 s (52 atoms, 24 k-points) on 16 vCPUs, summing to 19 min.", "Our DFT code, r²SCAN DFPT permittivity and Born charges with their ground state (26 atoms, 45 k-points, further k-points of its own for the field's response): 12 s on 16 vCPUs (AMD EPYC).", "phonopy, phonon spectrum and thermal properties from given force constants (26 atoms): 16 s on 4 vCPUs (AMD EPYC).", "phonopy, phonon density of states from given force constants (26 atoms): 7 s on 4 vCPUs (AMD EPYC).", "phonopy, phonon dispersion from given force constants (26 atoms): 2 s on 4 vCPUs (AMD EPYC).", "Together these used 5.1 vCPU-hours."]}}